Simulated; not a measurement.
{"formula": "Ca3Tl2Pb", "space_group": "Cmmm", "property": "relaxed structure and formation energy", "method": {"name": "r²SCAN", "program": "our DFT code", "known_error": "On alloys and other crystals with few anions or none in our tests, it missed measured formation enthalpies by 0.05 eV per atom and volumes by 1.5% on average. Its competing phases and elements may have used any of our builds. Put on one zero, their energies agreed within 0.13 meV per atom in nine of ten, but about one magnetic run in fifty ended in another state."}, "notes": ["A learned potential took the relaxation's first steps, and DFT finished it. No distortion of lower symmetry was looked for, except any that an order of spins or orbitals brings, so the crystal may be unstable against one.", "The values with spin–orbit coupling rest on a further run, with no atom moved. All the others leave it out. In our tests on six compounds, our DFT code and VASP differed by 0.01 eV per atom on average in the coupling's effect on the formation energy.", "The hull is built from a list of measured and predicted phases of these elements, in the same method. Most of those were relaxed by a learned potential and then loosely by DFT, which in a few left the potential's cell as it was.", "Without spin–orbit coupling, which lowers free atoms of Tl, Pb, Bi and Po, the cohesive energy is too high.", "The states at the Fermi level are averaged over about 0.1 eV.", "A label such as Ca1 counts that element's sites, in the structure's order.", "The formation energy is relative to fcc Ca, hcp Tl and fcc Pb.", "Our list of phases has no other structure of this formula, so none was compared."], "values": {"formation_energy_eV_per_atom": -0.57, "energy_above_hull_meV_per_atom": 4, "cohesive_energy_eV_per_atom": 2.78, "band_gap_eV": 0.0, "states_at_fermi_level_per_eV_per_atom": 0.43, "unenhanced_sommerfeld_coefficient_mJ_per_K2_per_mol_of_atoms": 1.02, "density_g_per_cm3": 6.99, "volume_Å3_per_atom": 29.14, "magnetic_order": "none", "formation_energy_with_spin_orbit_eV_per_atom": -0.616, "band_gap_with_spin_orbit_eV": 0.0, "states_at_fermi_level_with_spin_orbit_per_eV_per_atom": 0.39, "dimensions_of_bonding": 3, "is_polar": false, "nearest_neighbours_Å": {"Ca–Tl": 3.3, "Ca–Pb": 3.35}, "neighbours": {"Ca1": "4 Pb at 3.35 Å, 4 Tl at 3.46 Å and 6 Ca (2 at 3.77 and 4 at 3.91 Å)", "Ca2": "6 Tl (2 at 3.30 and 4 at 3.35 Å), 2 Pb at 3.35 Å and 6 Ca (2 at 3.77, 2 at 3.91 and 2 at 3.97 Å)", "Tl": "8 Ca (2 at 3.30, 4 at 3.35 and 2 at 3.46 Å) and 4 Tl at 3.77 Å", "Pb": "8 Ca at 3.35 Å and 2 Pb at 3.77 Å"}, "lowest_mixture_of_other_formulas": [{"formula": "Ca4Tl3Pb", "space_group": "I4/mmm", "share_of_atoms": 0.8, "formation_energy_eV_per_atom": -0.564, "structure_is_by_analogy": true}, {"formula": "Ca3TlPb2", "space_group": "P-3m1", "share_of_atoms": 0.2, "formation_energy_eV_per_atom": -0.617, "structure_is_from": "Alexandria"}], "energy_above_that_mixture_meV_per_atom": 4}, "structure": {"cell": {"a": 5.535, "b": 16.753, "c": 3.772}, "sites": [["Ca", "2a", 0, 0, 0], ["Ca", "4i", 0, 0.3349, 0], ["Tl", "4j", 0, 0.1735, 0.5], ["Pb", "2c", 0.5, 0, 0.5]], "relaxed_in": "r²SCAN", "before_relaxation": {"source": "a calculated one from the Alexandria database", "space_group": "Cmmm", "cell": {"a": 5.583, "b": 16.766, "c": 3.823}, "sites": [["Ca", "2a", 0, 0, 0], ["Ca", "4i", 0, 0.3342, 0], ["Tl", "4j", 0, 0.172, 0.5], ["Pb", "2c", 0.5, 0, 0.5]]}}, "notes_on_the_results": {"notes": ["The relaxed crystal is itself among the listed phases, one from Alexandria.", "No moments survive from a start with parallel spins."]}, "run_times": {"relaxation_and_ground_state": ["The learned potential PET-MAD, first guess at the structure, which DFT may not use (6 atoms): 14 s on 4 vCPUs (AMD EPYC).", "Our DFT code, r²SCAN single point, 4 runs (6 atoms): from 8 s (224 k-points, light settings) to 21 s (486 k-points) on 4 vCPUs (Intel Xeon), summing to 61 s.", "Our DFT code, r²SCAN relaxation (6 atoms, 240 k-points, 5 steps): 38 s on 4 vCPUs (Intel Xeon).", "Our DFT code, r²SCAN relaxation (6 atoms, 486 k-points, 8 steps): 13 s on 16 vCPUs (Intel Xeon).", "Our DFT code, r²SCAN single point with band energies (6 atoms, 280 k-points, bands at 220 k-points): 10 s on 16 vCPUs (Intel Xeon).", "Our DFT code, r²SCAN single point with density of states (6 atoms, 140 k-points, 1,120-point k-mesh for the density of states): 24 s on 4 vCPUs (Intel Xeon).", "Our DFT code, r²SCAN+SOC single point with density of states (6 atoms, 140 k-points, 1,120-point k-mesh for the density of states): 26 s on 16 vCPUs (Intel Xeon).", "Together these used 22 vCPU-minutes."]}}